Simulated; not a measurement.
{"material": "amorphous La₀.₇Al₀.₃O₁.₅ on SiGe₃", "family": "amorphous insulators on silicon, germanium and other cubic channels", "design": {"channel": "SiGe3", "host": "La", "guest": "Al", "share": 0.3, "nitrogen": 0}, "what": "one cell of amorphous La₀.₇Al₀.₃O₁.₅", "formula": "Al12La28O60", "method": "Quenched from the melt with the learned potential PET-MAD, which also gave the vibrations, and relaxed with its cell in r²SCAN (our DFT code). The gap with vibrations is from one snapshot, so its difference from the gap at rest is noisy. A gap is at Γ. It passes over one filled level for every 20 anions, and up to as many empty ones that are spread over fewer than ten atoms. The optical permittivity is from r²SCAN in VASP.", "check_against_measurements": {"summary": "This method failed its check, against internal photoemission from one group on 12 channels and photoemission from seven groups on silicon. Between channels, a change in the insulator's conduction edge over the channel's valence edge was 0.68 eV off (root mean square), where 0.5 was allowed and predicting no change gives 0.70. A change of insulator was 0.69 eV off for electrons, against 0.64, and 0.87 for holes, against 0.92. Without silica, both were about twice as far off as predicting no change. Against internal photoemission, the conduction edges of insulators other than silica lay 0.5 eV too low on silicon, on average, and 0.5 eV too high on germanium. Barriers for holes were 0.7 eV too high on average, and Al₂O₃'s and HfO₂'s on silicon 0.9 to 2.3 eV too high. Nine of the alloy channels weren't compared, SiGe among them. The channel's gap, which the barrier for electrons subtracts, is unchecked, as are the density, the permittivity and the bonds.", "properties": {}}, "caveats": ["By our own rule, a cell is partly crystallised if its cations' strongest Bragg peak is over half a perfect crystal's. Glassy ones have 0.15 to 0.4 of it, and some lie between.", "The hybrid's gaps of these glasses can miss those of real films by about 2 eV either way. Silica's is 9.9 eV against a measured 8.9 (Afanas'ev and Stesmans, 2000)."], "quench_ps": 13.8, "partly_crystallised": false, "density_g_cm3": 5.592, "optical_permittivity_zz": 3.9, "gap_ev": {"r2scan": 4.242, "hse06": 5.269, "dielectric_dependent_pbe0": 6.067, "dielectric_dependent_pbe0_with_vibrations": 5.41}, "cations": {"Al": {"anions_around": 4.083, "median_bond_angstrom": 1.768}, "La": {"anions_around": 6.857, "median_bond_angstrom": 2.497}}, "largest_force_left_ev_angstrom": 0.041, "structure_from_learned_potential": {"lattice_angstrom": [[11.582, 0.0, 0.0], [0.0, 11.582, 0.0], [0.0, 0.0, 11.582]], "sites_fractional": [["O", 0.8549, 0.9796, 0.0867], ["Al", 0.7048, 0.4432, 0.4449], ["La", 0.7929, 0.6731, 0.2145], ["O", 0.3779, 0.7677, 0.1402], ["Al", 0.3772, 0.8719, 0.024], ["O", 0.6747, 0.1558, 0.055], ["La", 0.4383, 0.2373, 0.6606], ["Al", 0.5142, 0.0037, 0.4383], ["O", 0.9289, 0.8434, 0.8518], ["La", 0.7555, 0.29, 0.6955], ["La", 0.3189, 0.3967, 0.1265], ["O", 0.6452, 0.9593, 0.5125], ["O", 0.285, 0.2196, 0.9866], ["O", 0.2296, 0.1995, 0.6985], ["O", 0.0083, 0.4871, 0.4697], ["La", 0.9819, 0.1156, 0.2349], ["O", 0.419, 0.8989, 0.3838], ["O", 0.6008, 0.5555, 0.8605], ["La", 0.0787, 0.7188, 0.7824], ["O", 0.7921, 0.5498, 0.3714], ["O", 0.2012, 0.1889, 0.2051], ["La", 0.5009, 0.6297, 0.0325], ["O", 0.8394, 0.3228, 0.9041], ["O", 0.4266, 0.0843, 0.8048], ["O", 0.8792, 0.2769, 0.1848], ["O", 0.0587, 0.715, 0.577], ["O", 0.245, 0.3899, 0.5572], ["O", 0.4059, 0.4354, 0.779], ["O", 0.5105, 0.3831, 0.0126], ["La", 0.7348, 0.1569, 0.4212], ["La", 0.0155, 0.8622, 0.3974], ["La", 0.7669, 0.6968, 0.8737], ["O", 0.4294, 0.7984, 0.9033], ["O", 0.0038, 0.0889, 0.7773], ["O", 0.0619, 0.0002, 0.5621], ["O", 0.8571, 0.0139, 0.3396], ["La", 0.987, 0.4373, 0.2482], ["O", 0.7131, 0.4879, 0.6046], ["La", 0.5632, 0.9543, 0.7145], ["La", 0.4718, 0.7065, 0.3478], ["O", 0.0578, 0.113, 0.0161], ["O", 0.2407, 0.0596, 0.4072], ["O", 0.4348, 0.052, 0.5604], ["La", 0.2021, 0.0648, 0.8469], ["Al", 0.1536, 0.219, 0.0633], ["O", 0.8202, 0.3385, 0.4827], ["La", 0.1931, 0.5873, 0.4816], ["La", 0.9832, 0.46, 0.9312], ["Al", 0.0111, 0.1282, 0.6301], ["O", 0.3783, 0.6384, 0.5003], ["La", 0.5297, 0.6028, 0.6276], ["La", 0.6634, 0.9724, 0.1636], ["O", 0.0706, 0.6716, 0.9876], ["La", 0.8692, 0.6135, 0.5629], ["O", 0.6704, 0.8176, 0.3009], ["O", 0.494, 0.5313, 0.2156], ["La", 0.0166, 0.8746, 0.046], ["La", 0.1813, 0.6849, 0.1677], ["O", 0.4646, 0.9862, 0.0736], ["O", 0.2804, 0.6452, 0.7675], ["O", 0.2263, 0.8776, 0.7568], ["O", 0.399, 0.3278, 0.3005], ["La", 0.4902, 0.1668, 0.9703], ["Al", 0.5312, 0.4198, 0.8648], ["O", 0.6175, 0.22, 0.5763], ["O", 0.8624, 0.1302, 0.5902], ["Al", 0.6997, 0.8301, 0.4508], ["O", 0.857, 0.5092, 0.0962], ["La", 0.2398, 0.2523, 0.3996], ["Al", 0.2863, 0.5102, 0.8371], ["La", 0.2894, 0.9886, 0.2337], ["Al", 0.5178, 0.4172, 0.3196], ["Al", 0.3439, 0.7821, 0.7789], ["La", 0.7179, 0.3491, 0.1043], ["O", 0.1879, 0.5114, 0.2633], ["O", 0.6152, 0.7147, 0.4967], ["O", 0.675, 0.7336, 0.0557], ["O", 0.2331, 0.9179, 0.0174], ["Al", 0.1689, 0.3364, 0.6766], ["O", 0.5728, 0.0752, 0.3191], ["O", 0.0945, 0.9441, 0.2224], ["La", 0.8573, 0.1213, 0.9358], ["O", 0.103, 0.3635, 0.0737], ["O", 0.8422, 0.807, 0.4954], ["O", 0.0348, 0.2717, 0.3762], ["O", 0.6574, 0.3531, 0.3096], ["Al", 0.9701, 0.3432, 0.4928], ["O", 0.3104, 0.5406, 0.986], ["O", 0.7048, 0.7992, 0.7278], ["O", 0.1577, 0.4354, 0.7938], ["O", 0.7336, 0.0541, 0.7901], ["La", 0.8578, 0.9385, 0.6801], ["O", 0.582, 0.2904, 0.8066], ["O", 0.0301, 0.2862, 0.622], ["La", 0.274, 0.9181, 0.5438], ["O", 0.9809, 0.7306, 0.2249], ["O", 0.4334, 0.8104, 0.663], ["O", 0.2019, 0.7665, 0.3625], ["O", 0.9148, 0.5895, 0.7777], ["O", 0.5505, 0.4805, 0.4519]]}, "structure_after_r2scan": {"lattice_angstrom": [[11.256, 0.071, 0.241], [0.071, 11.585, 0.109], [0.241, 0.109, 11.785]], "sites_fractional": [["O", 0.8701, 0.9622, 0.0626], ["Al", 0.6853, 0.4344, 0.4718], ["La", 0.7911, 0.6417, 0.2316], ["O", 0.3872, 0.7715, 0.1301], ["Al", 0.4068, 0.8746, 0.0128], ["O", 0.687, 0.1512, 0.0514], ["La", 0.4363, 0.2674, 0.6471], ["Al", 0.5041, 0.0284, 0.4129], ["O", 0.9371, 0.8335, 0.8174], ["La", 0.7585, 0.2757, 0.6992], ["La", 0.3328, 0.3811, 0.1329], ["O", 0.6262, 0.9646, 0.4904], ["O", 0.305, 0.2106, 0.0141], ["O", 0.2463, 0.2567, 0.7598], ["O", 0.0064, 0.5347, 0.5527], ["La", 0.9857, 0.0644, 0.2108], ["O", 0.4108, 0.9149, 0.3711], ["O", 0.6108, 0.5628, 0.8747], ["La", 0.0801, 0.6917, 0.7424], ["O", 0.7586, 0.5532, 0.403], ["O", 0.1573, 0.2093, 0.213], ["La", 0.5129, 0.6206, 0.0456], ["O", 0.8424, 0.3137, 0.8937], ["O", 0.4312, 0.0896, 0.7847], ["O", 0.8703, 0.2376, 0.2317], ["O", 0.0698, 0.8139, 0.5726], ["O", 0.255, 0.3855, 0.5658], ["O", 0.4129, 0.453, 0.7904], ["O", 0.5253, 0.3813, 0.0162], ["La", 0.7532, 0.157, 0.4147], ["La", 0.018, 0.8186, 0.3736], ["La", 0.762, 0.7247, 0.8767], ["O", 0.4507, 0.8004, 0.8917], ["O", 0.0095, 0.0824, 0.7724], ["O", 0.1641, 0.1033, 0.5858], ["O", 0.8427, 0.9895, 0.3191], ["La", 0.0054, 0.3966, 0.2334], ["O", 0.6781, 0.4781, 0.6246], ["La", 0.5728, 0.9719, 0.6898], ["La", 0.4539, 0.7131, 0.3489], ["O", 0.0688, 0.1132, 0.0073], ["O", 0.1467, 0.0004, 0.3664], ["O", 0.3998, 0.1033, 0.5016], ["La", 0.2212, 0.0814, 0.8367], ["Al", 0.1551, 0.2206, 0.0617], ["O", 0.825, 0.3506, 0.5046], ["La", 0.1927, 0.5444, 0.4394], ["La", 0.9617, 0.4623, 0.9276], ["Al", 0.0289, 0.1546, 0.6414], ["O", 0.3453, 0.6452, 0.506], ["La", 0.4851, 0.6072, 0.6348], ["La", 0.6793, 0.9603, 0.1652], ["O", 0.0622, 0.6774, 0.9697], ["La", 0.8089, 0.6268, 0.5882], ["O", 0.6571, 0.8005, 0.3006], ["O", 0.4985, 0.5219, 0.2369], ["La", 0.0532, 0.8796, 0.9742], ["La", 0.1729, 0.6646, 0.1411], ["O", 0.5033, 0.9787, 0.0566], ["O", 0.297, 0.6577, 0.7757], ["O", 0.2032, 0.8751, 0.7839], ["O", 0.3853, 0.3179, 0.3161], ["La", 0.5073, 0.1596, 0.9549], ["Al", 0.5436, 0.4265, 0.8684], ["O", 0.6249, 0.1953, 0.5834], ["O", 0.8997, 0.123, 0.5697], ["Al", 0.6844, 0.8291, 0.4439], ["O", 0.8467, 0.4749, 0.1149], ["La", 0.2281, 0.2096, 0.4127], ["Al", 0.2888, 0.5259, 0.8529], ["La", 0.2743, 0.9428, 0.2212], ["Al", 0.5037, 0.4071, 0.3439], ["Al", 0.3411, 0.8014, 0.7885], ["La", 0.7077, 0.324, 0.1376], ["O", 0.2001, 0.4935, 0.2437], ["O", 0.5956, 0.7188, 0.5084], ["O", 0.6858, 0.7221, 0.0677], ["O", 0.265, 0.9371, 0.0058], ["Al", 0.1694, 0.3657, 0.6931], ["O", 0.5896, 0.0912, 0.3017], ["O", 0.0863, 0.8694, 0.1725], ["La", 0.8606, 0.1149, 0.926], ["O", 0.1005, 0.3634, 0.0499], ["O", 0.8319, 0.8041, 0.4829], ["O", 0.0669, 0.3473, 0.4151], ["O", 0.6515, 0.3466, 0.3404], ["Al", 0.9726, 0.3885, 0.528], ["O", 0.3102, 0.5444, 0.9994], ["O", 0.7155, 0.8078, 0.7087], ["O", 0.1517, 0.4779, 0.7951], ["O", 0.7379, 0.0596, 0.7798], ["La", 0.8826, 0.9336, 0.6579], ["O", 0.5811, 0.2958, 0.8037], ["O", 0.0243, 0.3114, 0.653], ["La", 0.2541, 0.9213, 0.545], ["O", 0.9918, 0.6418, 0.2682], ["O", 0.4126, 0.8433, 0.66], ["O", 0.2248, 0.7455, 0.3276], ["O", 0.8933, 0.5947, 0.7844], ["O", 0.5175, 0.4528, 0.483]]}, "run_times": ["r²SCAN and HSE06 on the channel's crystal in our DFT code (8 atoms): 227 s on 16 vCPUs (AMD EPYC).", "melt, quench and vibrations of the glass with PET-MAD, 6 runs (100 atoms): 1,392 to 1,941 s each on 4 vCPUs (AMD EPYC).", "r²SCAN relaxation of the glass in our DFT code, 6 runs (100 atoms): 110 to 1,092 s each on 16 vCPUs (AMD EPYC, Intel Xeon).", "levels of the glass in our DFT code, once with HSE06 and twice with dielectric-dependent PBE0, 6 runs (100 atoms): 223 to 820 s each on 16 vCPUs (AMD EPYC, Intel Xeon).", "melt and quench of the insulator on the channel with PET-MAD, 10 runs (219 atoms): 623 to 1,328 s each on 16 vCPUs (AMD EPYC, Intel Xeon).", "r²SCAN relaxation of the stack in our DFT code, 10 runs (219 atoms): 292 to 923 s each on 16 vCPUs (AMD EPYC, Intel Xeon)."]}